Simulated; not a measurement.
{"formula": "Ba6Au2S", "space_group": "Pnnm", "property": "Bader charges", "method": {"name": "r²SCAN, with Bader's analysis of the density", "program": "our DFT code", "known_error": "In our tests on over 100 crystals, our DFT code's and VASP's mean charges of an element differed by 0.01 e in the median, and by about 0.3 e at most, in perchlorates, where our DFT code's match a calculation with all the electrons."}, "notes": ["A Bader charge is not an oxidation state: in a salt it's usually smaller, and in an alloy it also counts how the atoms share the space.", "Our own script averages the atoms' charges, and gives any maximum of the density on a bond between two like atoms of a non-metal or metalloid to those atoms.", "Electrons between the atoms, as in an electride, count as an atom's unless the density has a maximum there.", "The values leave out spin–orbit coupling."], "structure": {"cell": {"a": 7.647, "b": 8.124, "c": 13.908}, "sites": [["Ba", "4g", 0.2279, 0.1704, 0], ["Ba", "8h", 0.2404, 0.6626, 0.162], ["Au", "4e", 0, 0, 0.1739], ["S", "2c", 0, 0.5, 0]], "relaxed_in": "r²SCAN", "starting_structure": "a calculated one from the Alexandria database"}, "values": {"mean_charges_e": {"Ba": 0.9, "Au": -1.91, "S": -1.56}, "mean_basin_volumes_Å3": {"Ba": 46.5, "Au": 57.2, "S": 38.3}}, "ground_state": {"method": "r²SCAN", "program": "our DFT code", "energy_above_hull_meV_per_atom": 50, "magnetic_order": "none"}, "run_times": {"this_property": ["Our DFT code, r²SCAN single point with Bader charges (18 atoms, 108 k-points): 29 s on 16 vCPUs (Intel Xeon)."]}}